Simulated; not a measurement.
{"formula": "Pd4PtSb2", "space_group": "P4/mmm", "property": "Bader charges", "method": {"name": "r²SCAN, with Bader's analysis of the density", "program": "our DFT code", "known_error": "In our tests on over 100 crystals, our DFT code's and VASP's mean charges of an element differed by 0.01 e in the median, and by about 0.3 e at most, in perchlorates, where our DFT code's match a calculation with all the electrons."}, "notes": ["Sites are numbered by element in the order of the structure's list, and are given only where an element's atoms differ by 0.05 e or more.", "A Bader charge is not an oxidation state: in a salt it's usually smaller, and in an alloy it also counts how the atoms share the space.", "Our own script averages the atoms' charges, and gives any maximum of the density on a bond between two like atoms of a non-metal or metalloid to those atoms.", "Electrons between the atoms, as in an electride, count as an atom's unless the density has a maximum there.", "The values leave out spin–orbit coupling."], "values": {"mean_charges_e": {"Pd": -0.19, "Pt": -0.55, "Sb": 0.65}, "charges_of_unlike_sites_e": {"Sb1": 0.61, "Sb2": 0.68}, "mean_basin_volumes_Å3": {"Pd": 17.2, "Pt": 18.4, "Sb": 17.9}}, "structure": {"cell": {"a": 4.025, "c": 7.591}, "sites": [["Pd", "4i", 0, 0.5, 0.2703], ["Pt", "1a", 0, 0, 0], ["Sb", "1b", 0, 0, 0.5], ["Sb", "1c", 0.5, 0.5, 0]], "relaxed_in": "r²SCAN", "starting_structure": "a calculated one from the Alexandria database"}, "ground_state": {"method": "r²SCAN", "program": "our DFT code", "energy_above_hull_meV_per_atom": 70, "magnetic_order": "none"}, "run_times": {"this_property": ["Our DFT code, r²SCAN single point with Bader charges (7 atoms, 720 k-points): 16 s on 4 vCPUs (AMD EPYC)."]}}